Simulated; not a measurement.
{"formula": "Sr2MgZn4Si3", "space_group": "P-4m2", "property": "electric field gradients and quadrupole couplings", "method": {"name": "r²SCAN", "program": "dft", "known_error": "In our tests on 74 crystals, 83 quadrupole couplings of various elements lay typically 10% from the measured ones, and within 25% four times in five, though small ones can be far off."}, "notes": ["The gradients are for atoms at rest. Vzz is the tensor's principal value of largest size. A coupling is the size of eQVzz/h, for the isotope's tabulated quadrupole moment Q (Stone, IAEA, INDC(NDS)-0833, 2021). A site's number counts its element's sites in the structure's order."], "caution": "Some of these results are doubtful; see the notes after them.", "values": {"sites": {"Sr": {"Vzz_1e21_V_per_m2": -3.13, "asymmetry": 0.96, "isotope": "87Sr", "quadrupole_coupling_size_MHz": 23.0, "highest_NQR_line_MHz": 3.54}, "Mg": {"Vzz_1e21_V_per_m2": -1.74, "asymmetry": 0.0, "isotope": "25Mg", "quadrupole_coupling_size_MHz": 8.35, "highest_NQR_line_MHz": 2.51}, "Zn1": {"Vzz_1e21_V_per_m2": -2.46, "asymmetry": 0.0, "Vzz_axis": "along c", "isotope": "67Zn", "quadrupole_coupling_size_MHz": 7.26, "highest_NQR_line_MHz": 2.18}, "Zn2": {"Vzz_1e21_V_per_m2": -3.05, "asymmetry": 0.0, "Vzz_axis": "along c", "isotope": "67Zn", "quadrupole_coupling_size_MHz": 8.98, "highest_NQR_line_MHz": 2.69}, "Zn3": {"Vzz_1e21_V_per_m2": -2.63, "asymmetry": 0.27, "Vzz_axis": "along c (towards a neighbouring Si)", "isotope": "67Zn", "quadrupole_coupling_size_MHz": 7.76, "highest_NQR_line_MHz": 2.29}, "Si1": {"Vzz_1e21_V_per_m2": -0.71, "asymmetry": 0.0}, "Si2": {"Vzz_1e21_V_per_m2": 0.82, "asymmetry": 0.11}}}, "structure": {"cell": {"a": 4.254, "c": 10.903}, "sites": [["Sr", "2g", 0, 0.5, 0.2638], ["Mg", "1a", 0, 0, 0], ["Zn", "1c", 0.5, 0.5, 0.5], ["Zn", "1d", 0, 0, 0.5], ["Zn", "2g", 0, 0.5, 0.8563], ["Si", "1b", 0.5, 0.5, 0], ["Si", "2g", 0, 0.5, 0.6298]], "relaxed_in": "r²SCAN", "starting_structure": "a calculated one from the Alexandria database"}, "ground_state": {"method": "r²SCAN", "program": "dft", "energy_above_hull_meV_per_atom": 44, "magnetic_order": "none"}, "notes_on_the_results": {"notes": ["At Sr, Mg, Si1 and Si2, a coarser mesh of k-points may change the gradient by up to a quarter, or by 0.04 × 10²¹ V/m² where it is small.", "Where the asymmetry is near 1, Vzz's sign and axis say little."]}, "run_times": {"this_property": ["r²SCAN single point with electric field gradients, 2 runs (10 atoms): 10 s (968 k-points) and 19 s (1,960 k-points) on 16 vCPUs (AMD EPYC)."]}}